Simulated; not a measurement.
{"formula": "MgNiSb", "space_group": "F-43m", "property": "electron–phonon coupling and superconductivity", "method": {"name": "Harmonic phonons and their coupling to the electrons by linear response in r²SCAN, without spin–orbit coupling, and then the isotropic Eliashberg equations, with an assumed μ* of 0.13, the conventional value (arXiv:cond-mat/9604124), which we take at the phonons' root mean square energy", "program": "dft", "known_error": "In our tests on 39 superconductors it gave 0.3 to 5.5 times the measured transition temperature, and typically 1.3 times, on 20 its λ was typically 1.5 times the value inferred from experiment, and a few metals that hardly superconduct, or don't, got transitions of up to 12 K."}, "notes": ["The mesh of phonons stands for a supercell 13 Å wide. The electrons' smearing of 0.4 eV, with which the phonons were calculated, can hide a weak charge-density wave. For the sums over the Fermi surface, the phonons and their coupling were interpolated onto a much denser mesh.", "A transition temperature of zero means that none was found down to 0.1 K."], "caution": "Some of these results are doubtful; see the notes after them.", "structure": {"cell": {"a": 6.033}, "sites": [["Mg", "4a", 0, 0, 0], ["Ni", "4c", 0.25, 0.25, 0.25], ["Sb", "4b", 0.5, 0.5, 0.5]], "relaxed_in": "r²SCAN", "starting_structure": "a calculated one from the Materials Project"}, "values": {"electron_phonon_coupling_lambda": 0.27, "lambda_by_the_element_that_moves": {"Mg": 0.06, "Ni": 0.11, "Sb": 0.11}, "three_lowest_branches_share_of_lambda_percent": 39, "most_strongly_coupled_share_of_the_zone_that_gives_half_of_lambda_percent": 35, "superconducting_temperature_K": 0.0, "superconducting_temperature_at_other_mu_star_K": {"0.10": 0, "0.16": 0}, "superconducting_temperature_anisotropic_K": 0.0, "sommerfeld_coefficient_with_phonon_enhancement_mJ_per_K2_per_mol_of_formula_units": 4.3, "states_of_both_spins_at_fermi_level_per_eV_per_atom": 0.47, "plasma_energy_eV": 5.9, "root_mean_square_fermi_speed_1e6_m_per_s": 0.72, "coupling_weighted_logarithmic_mean_phonon_energy_meV": 18, "coupling_weighted_root_mean_square_phonon_energy_meV": 20, "lambda_times_mean_square_phonon_energy_meV2": 110, "phonon_energy_below_which_half_of_lambda_lies_meV": 19, "highest_phonon_energy_meV": 33}, "ground_state": {"method": "r²SCAN", "program": "dft", "energy_above_hull_meV_per_atom": 0, "magnetic_order": "none"}, "notes_on_the_results": {"notes": ["With an eighth of the points on the mesh for the Fermi surface, λ comes out 2% lower. The full mesh's density of states is within 3% of the converged one. The phonons' own mesh wasn't refined. The phonons were calculated directly at none of the wavevectors that would double the primitive cell, so an instability there could be missed."]}, "run_times": {"this_property": ["r²SCAN single point (3 atoms, 6×6×6 k-mesh): 5 s on 4 vCPUs (AMD EPYC).", "r²SCAN relaxation, 2 runs (3 atoms): 6 s (9×9×9 k-mesh, 4 steps) and 13 s (16×16×16 k-mesh, 3 steps) on 4 vCPUs (AMD EPYC).", "r²SCAN DFPT electron–phonon coupling with its ground state, Boltzmann resistivity and Eliashberg equations (3 atoms, 9×9×9 k-mesh, 3×3×3 q-mesh, 24×24×24 fine k- and q-mesh): 7.3 min on 16 vCPUs (AMD EPYC).", "Together these used 2.0 vCPU-hours."]}}